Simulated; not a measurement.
{"material": "amorphous Sr₀.₈Hf₀.₂O₁.₂ on GaN", "family": "amorphous insulators on GaN and silicon carbide", "design": {"channel": "GaN", "host": "Sr", "guest": "Hf", "share": 0.2, "nitrogen": 0}, "what": "one cell of amorphous Sr₀.₈Hf₀.₂O₁.₂", "formula": "Hf9Sr36O54", "method": "Quenched from the melt with the learned potential PET-MAD, which also gave the vibrations, and relaxed with its cell in r²SCAN (our DFT code). The gap with vibrations is from one snapshot, so its difference from the gap at rest is noisy. A gap is at Γ. It passes over one filled level for every 20 anions, and up to as many empty ones that are spread over fewer than ten atoms. Our DFT code is version 0.2.0, and VASP is version 6.6.1, in our patched build r10. PET-MAD gives forces in two ways, as the gradient of its energy and by a quicker direct prediction, which needn't agree with it. This cell was quenched with the gradient, and the glasses in the method's own check against measurements with the direct forces. The optical permittivity is from r²SCAN in VASP.", "check_against_measurements": {"summary": "Barriers for holes were compared with 18 photoemission values from three groups, mostly of simple oxides on GaN. A change of insulator within one group's values was 0.63 eV off, against 1.03 eV for predicting no change, but among the metal oxides alone it was hardly better than predicting no change. Barriers for electrons failed the same check (1.6 eV off, no better than no change), and oxynitrides, the interface's own dipole and the other properties are unchecked.", "properties": {"barrier for holes": {"bar": "missed, with an error in a change of 0.63 eV, where 0.5 was allowed and predicting no change gives 1.03", "least_change_taken_as_resolved": "0.65 eV"}}, "failed": {"barrier for electrons": "an error in a change of 1.63 eV, against a bar of 0.50 and 1.60 for predicting no change"}}, "known_limit": "Against 12 measured cases on GaN and SiC, ten of this method's conduction edges were within about 0.8 eV, as often high as low. MgO's was about 3 eV too low, and that of an oxide of Al and Ti 1.5 eV too high. So a change in the barrier for electrons between insulators was no better than predicting none.", "caveats": ["By our own rule, a cell is partly crystallised if its cations' strongest Bragg peak is over half a perfect crystal's. Glassy ones have 0.15 to 0.4 of it, and some lie between.", "The hybrid's gaps of these glasses can miss those of real films by about 2 eV either way. Silica's is 9.9 eV against a measured 8.9 (Afanas'ev and Stesmans, 2000), and MgO's barriers on GaN are 2.3 eV for holes and 0.1 for electrons, against a measured 1.2 and 2.8 (Supardan and colleagues, 2019)."], "quench_ps": 13.8, "partly_crystallised": false, "density_g_cm3": 5.184, "optical_permittivity_zz": 3.3, "gap_ev": {"r2scan": 3.067, "hse06": 4.024, "dielectric_dependent_pbe0": 5.206, "dielectric_dependent_pbe0_with_vibrations": 5.031}, "cations": {"Hf": {"anions_around": 5.111, "median_bond_angstrom": 2.03}, "Sr": {"anions_around": 5.639, "median_bond_angstrom": 2.544}}, "largest_force_left_ev_angstrom": 0.041, "structure_from_learned_potential": {"lattice_angstrom": [[12.157, 0.0, 0.0], [0.0, 12.157, 0.0], [0.0, 0.0, 12.157]], "sites_fractional": [["Sr", 0.0395, 0.1581, 0.4173], ["Sr", 0.1066, 0.3815, 0.6806], ["O", 0.8853, 0.8304, 0.5513], ["Hf", 0.9327, 0.3946, 0.2003], ["Hf", 0.982, 0.6893, 0.854], ["O", 0.2523, 0.6013, 0.3694], ["Sr", 0.3013, 0.7986, 0.412], ["Hf", 0.4252, 0.0158, 0.8532], ["O", 0.1354, 0.1243, 0.0243], ["O", 0.2093, 0.8416, 0.6086], ["Sr", 0.9389, 0.0895, 0.9806], ["O", 0.8335, 0.3279, 0.3177], ["Sr", 0.2684, 0.0372, 0.5581], ["Hf", 0.3798, 0.5289, 0.4559], ["O", 0.836, 0.7379, 0.8911], ["O", 0.4421, 0.9242, 0.501], ["O", 0.2105, 0.232, 0.5967], ["Sr", 0.8691, 0.4967, 0.6455], ["O", 0.3946, 0.891, 0.9518], ["O", 0.0674, 0.4173, 0.0614], ["Sr", 0.564, 0.1191, 0.5981], ["Sr", 0.6541, 0.4492, 0.0021], ["Sr", 0.9213, 0.1478, 0.6835], ["O", 0.0284, 0.7914, 0.7357], ["O", 0.7298, 0.2296, 0.6415], ["O", 0.394, 0.6635, 0.5536], ["O", 0.5021, 0.556, 0.353], ["O", 0.6278, 0.7154, 0.0418], ["Sr", 0.5458, 0.1944, 0.093], ["O", 0.7244, 0.443, 0.5109], ["Sr", 0.1878, 0.5292, 0.9375], ["O", 0.4389, 0.0658, 0.2023], ["Hf", 0.3593, 0.3033, 0.5656], ["O", 0.9645, 0.7922, 0.2361], ["Hf", 0.7776, 0.2904, 0.4863], ["Sr", 0.3118, 0.1938, 0.3047], ["Sr", 0.3885, 0.5272, 0.7278], ["Sr", 0.4302, 0.6845, 0.9835], ["O", 0.606, 0.2867, 0.9117], ["Sr", 0.2888, 0.0032, 0.0992], ["O", 0.2528, 0.3825, 0.8234], ["O", 0.7664, 0.4771, 0.8158], ["Sr", 0.9492, 0.656, 0.4], ["Sr", 0.5371, 0.0294, 0.3625], ["Sr", 0.6086, 0.9128, 0.0905], ["Sr", 0.6673, 0.6476, 0.8476], ["O", 0.7579, 0.6643, 0.3394], ["O", 0.8213, 0.4812, 0.1179], ["O", 0.4126, 0.172, 0.4782], ["O", 0.0097, 0.246, 0.8241], ["O", 0.5623, 0.9936, 0.7655], ["O", 0.6379, 0.7298, 0.672], ["O", 0.0099, 0.5204, 0.2712], ["O", 0.9341, 0.2921, 0.5385], ["O", 0.7131, 0.0812, 0.0477], ["O", 0.2915, 0.675, 0.8065], ["Sr", 0.3826, 0.461, 0.2048], ["Hf", 0.1285, 0.2713, 0.1063], ["O", 0.6807, 0.9506, 0.2597], ["O", 0.2935, 0.0118, 0.7642], ["Sr", 0.6909, 0.1232, 0.8573], ["O", 0.6908, 0.165, 0.4188], ["O", 0.3302, 0.3718, 0.3947], ["O", 0.0481, 0.0298, 0.5823], ["Sr", 0.7928, 0.1286, 0.2335], ["Sr", 0.2018, 0.1869, 0.8284], ["Sr", 0.9182, 0.3902, 0.9236], ["O", 0.4769, 0.4365, 0.5694], ["Sr", 0.8102, 0.6882, 0.1344], ["Sr", 0.1405, 0.664, 0.1739], ["O", 0.0141, 0.5355, 0.8066], ["O", 0.8539, 0.0236, 0.8139], ["O", 0.2001, 0.855, 0.2031], ["O", 0.9473, 0.0212, 0.3043], ["O", 0.2893, 0.2965, 0.1161], ["O", 0.2599, 0.4609, 0.5812], ["O", 0.556, 0.38, 0.1546], ["Sr", 0.6726, 0.4716, 0.2917], ["Sr", 0.7907, 0.86, 0.7258], ["O", 0.0272, 0.5475, 0.548], ["O", 0.508, 0.5209, 0.8805], ["Sr", 0.8109, 0.8676, 0.3645], ["O", 0.0957, 0.2848, 0.2664], ["Sr", 0.627, 0.6321, 0.4973], ["O", 0.4465, 0.2489, 0.6984], ["Sr", 0.1321, 0.4391, 0.4085], ["Sr", 0.2066, 0.8405, 0.8322], ["Sr", 0.4578, 0.8169, 0.6588], ["Hf", 0.0749, 0.9115, 0.2926], ["O", 0.3018, 0.5885, 0.0846], ["O", 0.4009, 0.1361, 0.9527], ["O", 0.1841, 0.0341, 0.3557], ["O", 0.9345, 0.2511, 0.102], ["Hf", 0.0437, 0.872, 0.5813], ["Sr", 0.4125, 0.3353, 0.9253], ["O", 0.0859, 0.8178, 0.4273], ["Sr", 0.1819, 0.644, 0.6233], ["Sr", 0.6152, 0.3746, 0.721], ["O", 0.084, 0.714, 0.9718]]}, "structure_after_r2scan": {"lattice_angstrom": [[12.228, -0.322, -0.006], [-0.322, 12.232, 0.077], [-0.006, 0.077, 12.056]], "sites_fractional": [["Sr", 0.0455, 0.1541, 0.42], ["Sr", 0.11, 0.3773, 0.6812], ["O", 0.8879, 0.8171, 0.548], ["Hf", 0.9304, 0.3969, 0.1975], ["Hf", 0.9834, 0.6769, 0.8565], ["O", 0.2574, 0.6047, 0.3645], ["Sr", 0.2999, 0.8036, 0.4148], ["Hf", 0.4178, 0.0253, 0.8544], ["O", 0.1274, 0.1268, 0.0304], ["O", 0.2084, 0.84, 0.6102], ["Sr", 0.9314, 0.0878, 0.9805], ["O", 0.8286, 0.3282, 0.3157], ["Sr", 0.2682, 0.0396, 0.5605], ["Hf", 0.3793, 0.5351, 0.4553], ["O", 0.8443, 0.7253, 0.9049], ["O", 0.4396, 0.9356, 0.5079], ["O", 0.2092, 0.2316, 0.5952], ["Sr", 0.8763, 0.4848, 0.6456], ["O", 0.391, 0.8971, 0.9522], ["O", 0.0622, 0.4183, 0.0617], ["Sr", 0.5557, 0.1197, 0.595], ["Sr", 0.6553, 0.4501, 0.9996], ["Sr", 0.9224, 0.1416, 0.6791], ["O", 0.0243, 0.7838, 0.7377], ["O", 0.7309, 0.2292, 0.6453], ["O", 0.3947, 0.6694, 0.5515], ["O", 0.506, 0.5573, 0.3542], ["O", 0.6295, 0.7228, 0.0361], ["Sr", 0.5575, 0.1934, 0.0908], ["O", 0.7279, 0.4365, 0.5112], ["Sr", 0.1898, 0.5256, 0.9394], ["O", 0.4385, 0.0744, 0.203], ["Hf", 0.3593, 0.306, 0.5624], ["O", 0.9611, 0.7939, 0.2342], ["Hf", 0.7799, 0.2869, 0.4855], ["Sr", 0.3163, 0.2005, 0.2996], ["Sr", 0.3897, 0.5256, 0.7303], ["Sr", 0.4318, 0.6904, 0.9774], ["O", 0.6077, 0.2855, 0.9115], ["Sr", 0.2865, 0.0095, 0.1003], ["O", 0.2559, 0.382, 0.8267], ["O", 0.767, 0.4824, 0.8131], ["Sr", 0.9476, 0.6529, 0.3981], ["Sr", 0.5372, 0.0301, 0.3599], ["Sr", 0.6096, 0.9121, 0.0875], ["Sr", 0.6687, 0.648, 0.8478], ["O", 0.7576, 0.6582, 0.3388], ["O", 0.8211, 0.4809, 0.1157], ["O", 0.4105, 0.1799, 0.474], ["O", 0.0049, 0.2434, 0.824], ["O", 0.5509, 0.0031, 0.7661], ["O", 0.6386, 0.7349, 0.6744], ["O", 0.0109, 0.5215, 0.2701], ["O", 0.9364, 0.2893, 0.5355], ["O", 0.7179, 0.0813, 0.044], ["O", 0.3014, 0.6767, 0.8053], ["Sr", 0.384, 0.469, 0.2043], ["Hf", 0.1191, 0.2732, 0.1091], ["O", 0.6781, 0.9495, 0.2612], ["O", 0.2835, 0.0172, 0.7703], ["Sr", 0.6924, 0.1259, 0.8479], ["O", 0.6923, 0.1591, 0.4217], ["O", 0.3289, 0.3774, 0.3932], ["O", 0.0471, 0.0211, 0.5858], ["Sr", 0.7985, 0.1249, 0.2356], ["Sr", 0.1984, 0.187, 0.834], ["Sr", 0.9132, 0.3837, 0.9227], ["O", 0.4782, 0.4452, 0.5709], ["Sr", 0.8114, 0.69, 0.1267], ["Sr", 0.1463, 0.6651, 0.1744], ["O", 0.0184, 0.5274, 0.8064], ["O", 0.8467, 0.0198, 0.8117], ["O", 0.199, 0.8576, 0.2043], ["O", 0.9489, 0.0175, 0.3062], ["O", 0.2789, 0.3085, 0.1134], ["O", 0.2613, 0.4631, 0.5803], ["O", 0.5484, 0.3798, 0.15], ["Sr", 0.6717, 0.4689, 0.2934], ["Sr", 0.8041, 0.8502, 0.7278], ["O", 0.0311, 0.5467, 0.546], ["O", 0.5088, 0.5214, 0.8847], ["Sr", 0.8084, 0.8611, 0.3618], ["O", 0.0892, 0.2868, 0.2691], ["Sr", 0.6308, 0.6234, 0.5033], ["O", 0.4437, 0.2474, 0.6941], ["Sr", 0.1308, 0.4409, 0.4062], ["Sr", 0.2091, 0.8351, 0.8333], ["Sr", 0.4636, 0.819, 0.6616], ["Hf", 0.0743, 0.9119, 0.2908], ["O", 0.3036, 0.5947, 0.0841], ["O", 0.3958, 0.1402, 0.9584], ["O", 0.1852, 0.0381, 0.3532], ["O", 0.9291, 0.2507, 0.1021], ["Hf", 0.045, 0.8643, 0.581], ["Sr", 0.4109, 0.339, 0.9406], ["O", 0.0878, 0.8172, 0.4255], ["Sr", 0.1866, 0.6421, 0.625], ["Sr", 0.6139, 0.3725, 0.7187], ["O", 0.0918, 0.7065, 0.9677]]}, "run_times": ["r²SCAN and HSE06 on the channel's crystal in our DFT code (4 atoms): 11 s on 16 vCPUs (Intel Xeon).", "melt and quench of the insulator on the channel with PET-MAD, 10 runs (287 atoms): 746 to 2,207 s each on 16 vCPUs (AMD EPYC, Intel Xeon).", "r²SCAN relaxation of the stack in our DFT code, 10 runs (377 atoms): 591 to 1,157 s each on 16 vCPUs (AMD EPYC, Intel Xeon).", "melt, quench and vibrations of the glass with PET-MAD, on its energy's gradient, 6 runs (99 atoms): 3,194 to 3,495 s each on 4 vCPUs (AMD EPYC).", "r²SCAN relaxation of the glass in our DFT code, 6 runs (99 atoms): 120 to 532 s each on 16 vCPUs (AMD EPYC).", "levels of the glass in our DFT code, once with HSE06 and twice with dielectric-dependent PBE0, 6 runs (99 atoms): 328 to 472 s each on 16 vCPUs (AMD EPYC)."]}